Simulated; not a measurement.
{"material": "Pm-3n V₃Sn(100) on Cmcm ZrSi₂(010)", "family": "joints between two conductors", "design": {"substrate": "ZrSi2", "film": "V3Sn", "fit": 1}, "method": "One abrupt interface between two stoichiometric slabs in vacuum, at 0 K, with the film strained to the substrate. Indices are on the axes of each space group's standard setting. Each crystal was relaxed beforehand in r²SCAN+rVV10 in VASP. The learned potential PET-MAD ranked its faces and endings, and with D3 chose the arrangement, and but for magnetic metals and some other magnets set the film's thinning and inner displacements and each slab's far face, which DFT holds as they are. r²SCAN+rVV10 in our DFT code (PAW, 480 eV, dipole correction) relaxed up to 6 Å on each side of the interface, and the same atoms of each slab alone, for up to three pairs of endings. The values are those of the pair with the highest work of separation less the cost of its two cuts, which is the potential's less what the bare slabs gain in DFT.", "check_against_measurements": {"summary": "The works were compared with published values for 30 pairs. The 6 pairs of solid elements, whose values rest on estimated surface energies, were 0.27 J/m² off (root mean square), but the 24 of a metal on a carbide, nitride or boride, mostly measured as liquid drops and then raised by 28% (the median by which the solid metals' calculated surface energies exceed their liquids' measured surface tensions), were 1.3 J/m² too high on average, and their differences hardly beat predicting none (1.15 against 1.26 J/m²). The work functions of 41 faces, nearly all of elements, were 0.31 eV off, and 0.11 eV too low on average. Works between other compounds, and the distance, are unchecked. About a fifth of the library was added after this comparison: most of its magnets, ordered alloys and semimetals, every crystal of over 24 atoms, and those with Pr, Nd or a noble gas.", "properties": {"work of separation": {"bar": "missed, with an error in a change of 1.18 J/m², against a bar of 0.45 and 1.44 for predicting no change", "least_change_taken_as_resolved": "1.45 J/m²"}, "contact potential": {"bar": "missed, with an error in a change of 0.41 eV, against a bar of 0.30 and 0.82 for predicting no change", "least_change_taken_as_resolved": "0.45 eV"}}}, "warnings": ["Nothing tests how far the two crystals would react in time, or whether this interface could be grown. Other faces, endings or oxygen contents can give very different values."], "caution": "Some of these results are doubtful; see the notes after them.", "substrate": {"formula": "ZrSi2", "space_group": "Cmcm", "lattice_lengths_A": [3.682, 14.811, 3.664], "face": "(010)", "cells_in_the_ending": 1, "outer_planes_before_relaxing": "Si₂, Zr at 2.1 Å, Si at 2.9 Å", "on_the_relaxed_bare_face": "each element's outermost atom lies at a depth of 0.0 Å for Si and 2.5 Å for Zr", "bare_work_function_eV": 5.13}, "film": {"formula": "V3Sn", "space_group": "Pm-3n", "lattice_lengths_A": [4.928, 4.928, 4.928], "face": "(100)", "cells_in_the_ending": 1, "outer_planes_before_relaxing": "V, V₂Sn at 1.2 Å, V at 2.5 Å", "on_the_relaxed_bare_face": "each element's outermost atom lies at a depth of 0.0 Å for V and 0.8 Å for Sn", "note": "The lattice lengths are the unstrained crystal's, and the bare levels the strained film's.", "bare_work_function_eV": 3.71}, "fit": "5 cells of V₃Sn(100) on 9 of ZrSi₂(010), with [02-1] along [001], in 121.4 Å² and 208 atoms; the film is strained by +0.2% and −0.2% in the plane and +0.2% along its normal", "values": {"work_of_separation_J_per_m2": 3.85, "shortest_distance_across_A": 2.26, "contact_potential_eV": -1.41}, "standard_errors": {}, "definitions": {"work_of_separation_J_per_m2": "The energy to part the interface into two relaxed slabs, with the film still strained.", "shortest_distance_across_A": "The shortest distance between an atom of the substrate and one of the film.", "contact_potential_eV": "The film's work function less the substrate's, on the bare faces that join."}, "search": ["the learned potential PET-MAD, with D3's dispersion, relaxed 48 placings of 6 pairs of endings, and has a work of separation of 4.12 J/m² for this one", "ZrSi₂ ends, before relaxing and in one cell of its face, in Si₂, Zr at 2.1 Å, Si at 2.9 Å", "V₃Sn ends, before relaxing and in one cell of its face, in V, V₂Sn at 1.2 Å, V at 2.5 Å"], "other_endings": ["in the same DFT with ZrSi₂ ending in Si, Zr at 0.8 Å, Si₂ at 2.9 Å, which ranks 0.51 J/m² behind: contact potential −0.56 eV and work of separation 3.35 J/m², with a bare work function of 4.27 eV for ZrSi₂ and V–Si nearest across (its joined cell's furthest atom, of Si, moved 0.68 Å)", "in the same DFT with ZrSi₂ ending in Zr, Si at 0.8 Å, Si at 2.3 Å, which ranks 0.68 J/m² behind: contact potential −0.30 eV and work of separation 3.23 J/m², with a bare work function of 4.01 eV for ZrSi₂ and V–Si nearest across (its joined cell's furthest atom, of V, moved 2.06 Å; less sure, for a rearranged joined cell and a rearranged bare slab)"], "bonding": "shortest distance across 2.26 Å (V–Si, the film's atom first); contacts within 1.17 times their covalent radii and 0.7 Å of both atoms' shortest: V–Si 36.2 per nm² at 2.26–2.95 Å, Sn–Si 3.3 per nm² at 2.63–2.91 Å", "structure": {"cell_A": [[10.991, 0.0, 0.0], [0.0, 11.046, 0.0], [0.0, 0.0, 38.4]], "symbols": "Zr Si Si Zr Si Si Zr Si Si Zr Si Si Zr Si Si Zr Si Si Zr Si Si Zr Si Si Zr Si Si Zr Si Si Zr Si Si Zr Si Si Zr Si Si Zr Si Si Zr Si Si Zr Si Si Zr Si Si Zr Si Si Zr Si Si Zr Si Si Zr Si Si Zr Si Si Zr Si Si Zr Si Si Zr Si Si Zr Si Si Zr Si Si Zr Si Si Zr Si Si Zr Si Si Zr Si Si Zr Si Si Zr Si Si Zr Si Si Zr Si Si Zr Si Si V V Sn V V V Sn V V V Sn V V V Sn V V V Sn V V V Sn V V V Sn V V V Sn V V V Sn V V V Sn V V V Sn V V V Sn V V V Sn V V V Sn V V V Sn V V V Sn V V V Sn V V V Sn V V V Sn V V V Sn V V V Sn V V V Sn V V V Sn V V V Sn V V V Sn V", "substrate_atoms": 108, "positions_from_the_learned_potential_A": [[2.74, 11.04, 6.75], [0.91, 1.84, 7.09], [2.75, 1.84, 8.77], [0.91, 11.04, 9.68], [0.92, 1.84, 11.79], [2.75, 0.0, 11.79], [2.75, 1.84, 13.93], [0.92, 0.0, 14.72], [2.75, 3.77, 16.27], [0.97, 1.82, 16.94], [0.84, 3.62, 18.93], [2.74, 1.86, 19.25], [2.74, 3.68, 6.75], [0.91, 5.52, 7.09], [2.75, 5.52, 8.77], [0.91, 3.68, 9.68], [0.92, 5.52, 11.79], [2.75, 3.68, 11.79], [2.75, 5.52, 13.93], [0.92, 3.68, 14.72], [2.75, 7.36, 16.32], [0.85, 5.56, 16.99], [0.43, 7.23, 19.45], [2.28, 5.67, 19.15], [2.74, 7.36, 6.75], [0.91, 9.2, 7.09], [2.75, 9.2, 8.77], [0.91, 7.36, 9.68], [0.92, 9.21, 11.79], [2.75, 7.36, 11.79], [2.75, 9.21, 13.93], [0.92, 7.36, 14.72], [2.76, 10.97, 16.26], [0.9, 9.2, 17.21], [0.96, 0.25, 19.18], [3.08, 9.35, 19.01], [6.41, 11.04, 6.75], [4.58, 1.84, 7.09], [6.41, 1.84, 8.77], [4.58, 11.04, 9.68], [4.58, 1.84, 11.79], [6.41, 0.0, 11.79], [6.41, 1.84, 13.93], [4.58, 0.0, 14.72], [6.39, 3.72, 16.27], [4.55, 1.88, 16.94], [4.54, 3.43, 19.2], [6.41, 1.97, 19.03], [6.41, 3.68, 6.75], [4.58, 5.52, 7.09], [6.41, 5.52, 8.77], [4.58, 3.68, 9.68], [4.58, 5.52, 11.79], [6.41, 3.68, 11.79], [6.41, 5.52, 13.93], [4.58, 3.68, 14.72], [6.43, 7.32, 16.1], [4.58, 5.55, 17.26], [4.51, 7.52, 19.41], [6.59, 5.23, 19.5], [6.41, 7.36, 6.75], [4.58, 9.2, 7.09], [6.41, 9.2, 8.77], [4.58, 7.36, 9.68], [4.58, 9.21, 11.79], [6.41, 7.36, 11.79], [6.41, 9.21, 13.93], [4.58, 7.36, 14.72], [6.41, 0.01, 16.29], [4.67, 9.15, 16.98], [4.69, 0.1, 18.93], [6.72, 9.43, 19.46], [10.07, 11.04, 6.75], [8.24, 1.84, 7.09], [10.07, 1.84, 8.77], [8.24, 11.04, 9.68], [8.24, 1.84, 11.79], [10.07, 0.0, 11.79], [10.07, 1.84, 13.93], [8.24, 0.0, 14.72], [10.07, 3.68, 16.28], [8.25, 1.84, 16.98], [8.26, 3.53, 19.19], [10.12, 1.76, 19.03], [10.07, 3.68, 6.75], [8.24, 5.52, 7.09], [10.07, 5.52, 8.77], [8.24, 3.68, 9.68], [8.24, 5.52, 11.79], [10.07, 3.68, 11.79], [10.07, 5.52, 13.93], [8.24, 3.68, 14.72], [10.05, 7.4, 16.28], [8.22, 5.49, 17.1], [6.66, 7.36, 18.38], [9.82, 5.42, 19.31], [10.07, 7.36, 6.75], [8.24, 9.2, 7.09], [10.07, 9.2, 8.77], [8.24, 7.36, 9.68], [8.24, 9.21, 11.79], [10.07, 7.36, 11.79], [10.07, 9.21, 13.93], [8.24, 7.36, 14.72], [10.09, 11.02, 16.27], [8.25, 9.22, 17.11], [8.31, 0.17, 19.24], [9.87, 9.32, 19.4], [10.68, 0.33, 31.44], [7.98, 10.02, 31.44], [10.43, 8.49, 31.65], [1.63, 9.59, 30.32], [9.89, 9.56, 29.08], [10.95, 7.41, 29.08], [0.53, 0.75, 28.95], [1.63, 9.59, 27.85], [10.42, 0.2, 26.58], [8.22, 10.15, 26.58], [10.42, 8.49, 26.58], [1.62, 9.6, 25.35], [9.83, 9.6, 24.24], [10.97, 7.34, 24.24], [0.51, 0.71, 24.03], [1.62, 9.56, 22.88], [10.39, 0.27, 21.23], [8.2, 10.1, 21.63], [10.35, 8.47, 21.9], [1.34, 9.36, 20.45], [1.88, 6.96, 31.44], [10.17, 5.6, 31.44], [1.63, 4.07, 31.65], [3.83, 5.17, 30.32], [1.09, 5.14, 29.08], [2.16, 2.99, 29.08], [2.73, 7.38, 28.95], [3.83, 5.17, 27.85], [1.63, 6.83, 26.58], [10.42, 5.73, 26.58], [1.63, 4.07, 26.58], [3.83, 5.19, 25.36], [1.09, 5.15, 24.11], [2.16, 2.96, 24.1], [2.7, 7.38, 24.14], [3.85, 5.23, 22.88], [1.71, 6.89, 21.6], [10.44, 5.78, 21.7], [1.75, 4.12, 21.59], [4.1, 5.35, 20.47], [6.28, 9.16, 31.44], [3.58, 7.81, 31.44], [6.03, 6.28, 31.65], [8.23, 7.38, 30.32], [5.49, 7.35, 29.08], [6.55, 5.2, 29.08], [7.12, 9.58, 28.95], [8.22, 7.38, 27.85], [6.03, 9.04, 26.58], [3.82, 7.94, 26.58], [6.02, 6.28, 26.58], [8.23, 7.38, 25.36], [5.44, 7.42, 24.23], [6.59, 5.18, 24.21], [7.12, 9.59, 24.15], [8.23, 7.39, 22.9], [6.0, 9.04, 21.77], [3.78, 7.92, 21.71], [6.1, 6.35, 21.85], [8.29, 7.36, 20.23], [8.48, 4.75, 31.44], [5.78, 3.39, 31.44], [8.23, 1.86, 31.65], [10.43, 2.96, 30.32], [7.69, 2.93, 29.08], [8.75, 0.78, 29.08], [9.32, 5.17, 28.95], [10.42, 2.96, 27.85], [8.22, 4.62, 26.58], [6.02, 3.52, 26.58], [8.22, 1.86, 26.58], [10.43, 2.94, 25.34], [7.67, 2.99, 24.22], [8.75, 0.73, 24.22], [9.32, 5.17, 24.12], [10.54, 3.0, 22.98], [8.26, 4.69, 21.57], [6.06, 3.41, 21.31], [8.25, 1.87, 21.82], [10.25, 3.41, 20.74], [4.08, 2.54, 31.44], [1.38, 1.18, 31.44], [3.83, 10.7, 31.65], [6.03, 0.75, 30.32], [3.29, 0.72, 29.08], [4.36, 9.61, 29.08], [4.93, 2.96, 28.95], [6.03, 0.75, 27.85], [3.83, 2.41, 26.58], [1.63, 1.31, 26.58], [3.83, 10.7, 26.58], [6.01, 0.8, 25.34], [3.28, 0.77, 24.11], [4.34, 9.61, 24.11], [4.92, 3.02, 24.05], [5.94, 0.75, 22.99], [3.87, 2.41, 21.57], [1.57, 1.34, 21.56], [3.71, 10.68, 21.59], [6.22, 0.35, 20.77]], "relaxed_positions_A": [[2.74, 11.04, 6.75], [0.91, 1.84, 7.09], [2.75, 1.84, 8.77], [0.91, 11.04, 9.68], [0.92, 1.84, 11.79], [2.75, 0.0, 11.79], [2.75, 1.84, 13.93], [0.92, 0.0, 14.72], [2.75, 3.76, 16.28], [0.96, 1.82, 16.95], [0.86, 3.62, 18.96], [2.73, 1.85, 19.31], [2.74, 3.68, 6.75], [0.91, 5.52, 7.09], [2.75, 5.52, 8.77], [0.91, 3.68, 9.68], [0.92, 5.52, 11.79], [2.75, 3.68, 11.79], [2.75, 5.52, 13.93], [0.92, 3.68, 14.72], [2.74, 7.37, 16.32], [0.86, 5.55, 17.01], [0.47, 7.2, 19.45], [2.31, 5.67, 19.19], [2.74, 7.36, 6.75], [0.91, 9.2, 7.09], [2.75, 9.2, 8.77], [0.91, 7.36, 9.68], [0.92, 9.21, 11.79], [2.75, 7.36, 11.79], [2.75, 9.21, 13.93], [0.92, 7.36, 14.72], [2.76, 10.99, 16.27], [0.9, 9.2, 17.21], [0.96, 0.24, 19.25], [3.05, 9.35, 18.99], [6.41, 11.04, 6.75], [4.58, 1.84, 7.09], [6.41, 1.84, 8.77], [4.58, 11.04, 9.68], [4.58, 1.84, 11.79], [6.41, 0.0, 11.79], [6.41, 1.84, 13.93], [4.58, 0.0, 14.72], [6.39, 3.72, 16.27], [4.55, 1.88, 16.96], [4.52, 3.43, 19.28], [6.38, 1.97, 19.07], [6.41, 3.68, 6.75], [4.58, 5.52, 7.09], [6.41, 5.52, 8.77], [4.58, 3.68, 9.68], [4.58, 5.52, 11.79], [6.41, 3.68, 11.79], [6.41, 5.52, 13.93], [4.58, 3.68, 14.72], [6.42, 7.32, 16.12], [4.58, 5.58, 17.33], [4.53, 7.6, 19.47], [6.62, 5.23, 19.58], [6.41, 7.36, 6.75], [4.58, 9.2, 7.09], [6.41, 9.2, 8.77], [4.58, 7.36, 9.68], [4.58, 9.21, 11.79], [6.41, 7.36, 11.79], [6.41, 9.21, 13.93], [4.58, 7.36, 14.72], [6.42, 0.01, 16.28], [4.67, 9.17, 17.0], [4.66, 0.11, 18.96], [6.65, 9.39, 19.5], [10.07, 11.04, 6.75], [8.24, 1.84, 7.09], [10.07, 1.84, 8.77], [8.24, 11.04, 9.68], [8.24, 1.84, 11.79], [10.07, 0.0, 11.79], [10.07, 1.84, 13.93], [8.24, 0.0, 14.72], [10.07, 3.68, 16.28], [8.24, 1.84, 17.02], [8.25, 3.55, 19.23], [10.14, 1.75, 19.06], [10.07, 3.68, 6.75], [8.24, 5.52, 7.09], [10.07, 5.52, 8.77], [8.24, 3.68, 9.68], [8.24, 5.52, 11.79], [10.07, 3.68, 11.79], [10.07, 5.52, 13.93], [8.24, 3.68, 14.72], [10.05, 7.38, 16.31], [8.2, 5.49, 17.13], [6.65, 7.34, 18.43], [9.81, 5.47, 19.37], [10.07, 7.36, 6.75], [8.24, 9.2, 7.09], [10.07, 9.2, 8.77], [8.24, 7.36, 9.68], [8.24, 9.21, 11.79], [10.07, 7.36, 11.79], [10.07, 9.21, 13.93], [8.24, 7.36, 14.72], [10.09, 11.02, 16.27], [8.25, 9.21, 17.15], [8.32, 0.13, 19.28], [9.88, 9.3, 19.42], [10.67, 0.31, 31.54], [7.97, 10.0, 31.53], [10.42, 8.47, 31.75], [1.63, 9.57, 30.41], [9.88, 9.54, 29.18], [10.95, 7.39, 29.18], [0.53, 0.73, 29.05], [1.63, 9.57, 27.94], [10.42, 0.18, 26.67], [8.22, 10.13, 26.68], [10.42, 8.47, 26.68], [1.61, 9.59, 25.43], [9.86, 9.59, 24.3], [10.96, 7.34, 24.29], [0.5, 0.72, 24.14], [1.61, 9.54, 22.94], [10.42, 0.26, 21.3], [8.19, 10.11, 21.7], [10.34, 8.46, 21.94], [1.35, 9.31, 20.49], [1.88, 6.94, 31.54], [10.17, 5.58, 31.53], [1.63, 4.05, 31.75], [3.83, 5.15, 30.41], [1.09, 5.12, 29.18], [2.15, 2.97, 29.18], [2.72, 7.36, 29.05], [3.82, 5.15, 27.94], [1.63, 6.81, 26.67], [10.41, 5.71, 26.68], [1.62, 4.05, 26.68], [3.83, 5.15, 25.44], [1.09, 5.13, 24.19], [2.17, 2.95, 24.17], [2.7, 7.36, 24.22], [3.87, 5.2, 22.96], [1.69, 6.92, 21.64], [10.44, 5.73, 21.77], [1.73, 4.12, 21.67], [4.12, 5.38, 20.53], [6.28, 9.14, 31.54], [3.58, 7.79, 31.53], [6.03, 6.26, 31.75], [8.22, 7.36, 30.41], [5.49, 7.33, 29.18], [6.55, 5.18, 29.18], [7.12, 9.56, 29.05], [8.22, 7.36, 27.94], [6.02, 9.02, 26.67], [3.82, 7.92, 26.68], [6.02, 6.26, 26.68], [8.23, 7.36, 25.46], [5.45, 7.39, 24.3], [6.57, 5.15, 24.28], [7.13, 9.55, 24.22], [8.24, 7.37, 22.97], [5.99, 9.03, 21.83], [3.81, 7.83, 21.81], [6.13, 6.32, 21.93], [8.26, 7.36, 20.25], [8.47, 4.73, 31.54], [5.77, 3.37, 31.53], [8.22, 1.84, 31.75], [10.42, 2.94, 30.41], [7.69, 2.91, 29.18], [8.75, 0.76, 29.18], [9.32, 5.15, 29.05], [10.42, 2.94, 27.94], [8.22, 4.6, 26.67], [6.02, 3.5, 26.68], [8.22, 1.84, 26.68], [10.41, 2.95, 25.44], [7.7, 2.96, 24.28], [8.73, 0.72, 24.28], [9.31, 5.17, 24.2], [10.52, 2.99, 23.03], [8.25, 4.63, 21.67], [6.02, 3.37, 21.4], [8.25, 1.85, 21.89], [10.23, 3.45, 20.74], [4.08, 2.52, 31.54], [1.38, 1.16, 31.53], [3.83, 10.68, 31.75], [6.03, 0.73, 30.41], [3.29, 0.7, 29.18], [4.35, 9.59, 29.18], [4.92, 2.94, 29.05], [6.02, 0.73, 27.94], [3.82, 2.39, 26.67], [1.62, 1.29, 26.68], [3.82, 10.68, 26.68], [6.03, 0.73, 25.45], [3.27, 0.74, 24.18], [4.34, 9.59, 24.2], [4.94, 2.97, 24.15], [5.96, 0.72, 23.04], [3.86, 2.38, 21.68], [1.59, 1.3, 21.66], [3.74, 10.63, 21.66], [6.24, 0.31, 20.78]], "largest_force_eV_per_A": 0.049}, "notes_on_the_results": {"warnings": ["The joined cell has rearranged, moving an atom of Si in ZrSi₂ by 1.8 Å, and another search could end elsewhere.", "Alone, the slab of ZrSi₂ has rearranged, moving an atom of Si by 2.1 Å. Its bare levels are that slab's, and the work is measured against it."]}, "run_times": ["structure search with the learned potential PET-MAD and D3 (208 atoms): 547 s on 16 vCPUs (AMD EPYC).", "r²SCAN+rVV10 relaxation of a slab in our DFT code, 7 runs (100 to 208 atoms): 39 to 1,150 s each on 16 vCPUs (AMD EPYC, Intel Xeon).", "r²SCAN+rVV10 single point of a slab in our DFT code, 3 runs (208 atoms): 315 to 485 s each on 60 vCPUs (AMD EPYC, Intel Xeon).", "r²SCAN+rVV10 single point of a slab in our DFT code, 4 runs (100 to 108 atoms): 93 to 327 s each on 16 vCPUs (Intel Xeon)."]}